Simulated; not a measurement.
{"formula": "C2H5CuINS", "space_group": "P31c", "property": "band gap under pressure", "method": {"name": "r²SCAN+rVV10, from cells of slightly less and more volume with the shape and atoms relaxed, at 0 K", "program": "dft", "known_error": "In our tests of r²SCAN on nine mostly stiff crystals without moments, the gap's dE/d ln V was on average 1.0 eV from the measured one and its dE/dP 7 meV per GPa, though a soft crystal's error per GPa can be many times that."}, "notes": ["The slopes leave out spin–orbit coupling, which can change them.", "The remaining notes are on the crystal's structure and ground state.", "r²SCAN binds monovalent Cu in halides too weakly against divalent Cu and the metal, by 0.3 to 0.5 eV for each Cu atom in our tests against measurement. So it makes the real CuCl, CuBr and CuI unstable, and halides with less Cu too stable.", "r²SCAN+rVV10 puts Cu's and Ag's filled d levels too high, so such a compound's gap is typically 0.6 to 1.1 eV too narrow, and can close."], "caution": "Some of these results are doubtful; see the notes after them.", "values": {"gap_slope_with_pressure_meV_per_GPa": -107, "gap_slope_with_log_volume_eV": 1.87, "least_direct_gap_slope_with_log_volume_eV": 1.87, "hydrostatic_bulk_modulus_GPa": 17.4}, "structure": {"cell": {"a": 11.667, "c": 7.95}, "sites": [["N", "6c", 0.0101, 0.2534, 0], ["H", "6c", 0.0737, 0.2379, 0.4873], ["H", "6c", 0.099, 0.2605, -0.0255], ["H", "6c", 0.1181, 0.5596, 0.9544], ["H", "6c", 0.1425, 0.5293, 0.1647], ["H", "6c", 0.2114, 0.4795, 0.9989], ["Cu", "6c", 0.1421, 0.6833, 0.546], ["C", "6c", 0.0025, 0.3598, 1.0303], ["C", "6c", 0.1271, 0.4896, 1.0368], ["S", "6c", 0.1467, 0.4953, 0.5647], ["I", "6c", -0.0133, 0.698, 0.7875]], "relaxed_in": "r²SCAN+rVV10", "starting_structure": "a measured one from the Crystallography Open Database"}, "ground_state": {"method": "r²SCAN+rVV10", "program": "dft", "energy_above_hull_meV_per_atom": 144, "band_gap_eV": 1.67, "band_gap_with_spin_orbit_eV": 1.6, "magnetic_order": "none"}, "notes_on_the_results": {"notes": ["With 2% less and more volume (steps of 0.02 in ln V), and the shape and atoms relaxed, the pressure changes by +0.37 and −0.32 GPa, which is a bulk modulus of 17.4 GPa. Each 1% of volume changes a by 0.27% and c by 0.46%.", "The r²SCAN+rVV10 gap changes by −37 meV when squeezed and by +37 meV when stretched, so dE/d ln V is 1.87 eV and dE/dP is −107.1 meV per GPa.", "The gap stays direct, so the least direct gap has nearly the same slope.", "Its elastic constants didn't settle whether the structure is mechanically stable, and these results are for it with its symmetry kept.", "The remaining notes are on the crystal's structure and ground state.", "The crystal's relaxation moved far from the starting structure."]}, "run_times": {"this_property": ["r²SCAN+rVV10 relaxation in a fixed cell, 7 runs (66 atoms, 80 k-points): from 74 s (4 steps) to 5.8 min (9 steps) on 16 vCPUs (Intel Xeon), summing to 19 min.", "r²SCAN+rVV10 single point with band energies, 3 runs (66 atoms, 12 k-points, bands at 8 k-points): 15 to 24 s each on 16 vCPUs (Intel Xeon), summing to 58 s.", "Together these used 5.3 vCPU-hours."]}}